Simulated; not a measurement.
{"formula": "CaHfGe2O7", "space_group": "C2", "property": "infrared spectrum", "method": {"name": "r²SCAN, from the harmonic vibrations at Γ and the Born charges", "program": "dft", "known_error": "In our tests of r²SCAN on 200 measured infrared and Raman lines of 41 crystals, half of the frequencies were within 1.6% and nine in ten within 7%, soft ones worst, but no intensity was compared with a measurement."}, "notes": ["By symmetry, the optical modes are 14A + 16B, seen in both Raman and infrared spectra.", "Only a few kinds of bond are examined in naming a mode's motion, so it may also stretch others.", "The lines are at their harmonic, transverse frequencies. Stability away from Γ wasn't calculated. Intensities are areas, averaged over directions and for a mole of the formula as it's written. A relative one has the largest as 100. Brackets give the direction of the field that is absorbed. Only the main shares of the kinetic energy are given.", "The values leave out spin–orbit coupling.", "The remaining notes are on the crystal's structure and ground state.", "The gap in r²SCAN is typically 20 to 30% too narrow, by our tests."], "caution": "Some of these results are doubtful; see the notes after them.", "structure": {"cell": {"a": 6.995, "b": 8.765, "c": 4.871, "beta": 101.55}, "sites": [["Ca", "2a", 0, 0, 0], ["Hf", "2a", 0, 0.6055, 0], ["Ge", "4c", 0.2196, 0.2814, 0.42], ["O", "2b", 0, 0.2098, 0.5], ["O", "4c", 0.1109, 0.7907, 0.2673], ["O", "4c", 0.1874, 0.4514, 0.2303], ["O", "4c", 0.2299, 0.6336, 0.7959]], "relaxed_in": "r²SCAN", "starting_structure": "a calculated one from the Open Quantum Materials Database"}, "values": {"infrared_active_lines": 30, "strongest_line_cm-1": 735, "its_intensity_km_per_mol": 1695, "total_intensity_km_per_mol": 8712, "highest_polar_longitudinal_frequency_cm-1": 919, "lines": [{"frequency_cm-1": 42, "symmetry": "B (⊥ b)", "relative_intensity": 6, "raman_active": true, "kinetic_energy": "Ca 73%, O 19%"}, {"frequency_cm-1": 112, "symmetry": "B (⊥ b)", "relative_intensity": 2, "raman_active": true, "kinetic_energy": "O 47%, Ge 28%, Hf 19%"}, {"frequency_cm-1": 128, "symmetry": "A (∥ b)", "relative_intensity": 0, "raman_active": true, "kinetic_energy": "O 63%, Ge 26%", "motion": "bends Ge₂O₇ groups"}, {"frequency_cm-1": 160, "symmetry": "B (⊥ b)", "relative_intensity": 0, "raman_active": true, "kinetic_energy": "O 58%, Ge 24%"}, {"frequency_cm-1": 163, "symmetry": "A (∥ b)", "relative_intensity": 0, "raman_active": true, "kinetic_energy": "O 34%, Ge 33%, Ca 22%"}, {"frequency_cm-1": 182, "symmetry": "B (⊥ b)", "relative_intensity": 10, "raman_active": true, "kinetic_energy": "O 53%, Ca 30%"}, {"frequency_cm-1": 189, "symmetry": "B (⊥ b)", "relative_intensity": 4, "raman_active": true, "kinetic_energy": "Hf 36%, Ge 32%, O 24%"}, {"frequency_cm-1": 189, "symmetry": "A (∥ b)", "relative_intensity": 12, "raman_active": true, "kinetic_energy": "O 75%, Hf 19%", "motion": "bends Ge₂O₇ groups"}, {"frequency_cm-1": 236, "symmetry": "B (⊥ b)", "relative_intensity": 40, "raman_active": true, "kinetic_energy": "O 68%"}, {"frequency_cm-1": 260, "symmetry": "A (∥ b)", "relative_intensity": 3, "raman_active": true, "kinetic_energy": "O 40%, Ge 35%, Ca 20%"}, {"frequency_cm-1": 271, "symmetry": "B (⊥ b)", "relative_intensity": 35, "raman_active": true, "kinetic_energy": "O 79%, Ge 20%", "motion": "bends Ge₂O₇ groups"}, {"frequency_cm-1": 288, "symmetry": "A (∥ b)", "relative_intensity": 0, "raman_active": true, "kinetic_energy": "O 45%, Ge 22%, Ca 19%"}, {"frequency_cm-1": 304, "symmetry": "B (⊥ b)", "relative_intensity": 10, "raman_active": true, "kinetic_energy": "O 83%", "motion": "bends Ge₂O₇ groups"}, {"frequency_cm-1": 321, "symmetry": "A (∥ b)", "relative_intensity": 1, "raman_active": true, "kinetic_energy": "O 57%, Ge 28%", "motion": "bends Ge₂O₇ groups"}, {"frequency_cm-1": 336, "symmetry": "B (⊥ b)", "relative_intensity": 10, "raman_active": true, "kinetic_energy": "Ge 40%, O 33%, Ca 18%"}, {"frequency_cm-1": 341, "symmetry": "A (∥ b)", "relative_intensity": 10, "raman_active": true, "kinetic_energy": "O 76%, Ge 18%", "motion": "bends Ge₂O₇ groups"}, {"frequency_cm-1": 355, "symmetry": "B (⊥ b)", "relative_intensity": 0, "raman_active": true, "kinetic_energy": "O 53%, Ca 23%, Ge 18%"}, {"frequency_cm-1": 382, "symmetry": "A (∥ b)", "relative_intensity": 14, "raman_active": true, "kinetic_energy": "O 66%, Ge 26%", "motion": "bends Ge₂O₇ groups"}, {"frequency_cm-1": 413, "symmetry": "A (∥ b)", "relative_intensity": 8, "raman_active": true, "kinetic_energy": "O 89%", "motion": "bends Ge₂O₇ groups"}, {"frequency_cm-1": 420, "symmetry": "B (⊥ b)", "relative_intensity": 7, "raman_active": true, "kinetic_energy": "O 89%", "motion": "bends Ge₂O₇ groups"}, {"frequency_cm-1": 472, "symmetry": "A (∥ b)", "relative_intensity": 38, "raman_active": true, "kinetic_energy": "O 62%, Ge 37%"}, {"frequency_cm-1": 494, "symmetry": "B (⊥ b)", "relative_intensity": 41, "raman_active": true, "kinetic_energy": "O 87%", "motion": "bends Ge₂O₇ groups"}, {"frequency_cm-1": 541, "symmetry": "A (∥ b)", "relative_intensity": 0, "raman_active": true, "kinetic_energy": "O 97%", "motion": "bends Ge₂O₇ groups"}, {"frequency_cm-1": 735, "symmetry": "B (⊥ b)", "relative_intensity": 100, "raman_active": true, "kinetic_energy": "O 85%, Ge 15%", "motion": "stretches Ge–O antisymmetrically"}, {"frequency_cm-1": 751, "symmetry": "A (∥ b)", "relative_intensity": 75, "raman_active": true, "kinetic_energy": "O 88%", "motion": "stretches Ge–O antisymmetrically"}, {"frequency_cm-1": 753, "symmetry": "B (⊥ b)", "relative_intensity": 69, "raman_active": true, "kinetic_energy": "O 87%", "motion": "stretches Ge–O"}, {"frequency_cm-1": 791, "symmetry": "B (⊥ b)", "relative_intensity": 1, "raman_active": true, "kinetic_energy": "O 92%", "motion": "stretches Ge–O"}, {"frequency_cm-1": 791, "symmetry": "A (∥ b)", "relative_intensity": 1, "raman_active": true, "kinetic_energy": "O 87%", "motion": "stretches Ge–O antisymmetrically"}, {"frequency_cm-1": 877, "symmetry": "A (∥ b)", "relative_intensity": 4, "raman_active": true, "kinetic_energy": "O 97%", "motion": "stretches Ge–O symmetrically"}, {"frequency_cm-1": 893, "symmetry": "B (⊥ b)", "relative_intensity": 10, "raman_active": true, "kinetic_energy": "O 97%", "motion": "stretches Ge–O antisymmetrically"}]}, "ground_state": {"method": "r²SCAN", "program": "dft", "energy_above_hull_meV_per_atom": 0, "magnetic_order": "none"}, "notes_on_the_results": {"notes": ["The Born charges, as means over directions and each element's atoms, are 2.46 for Ca, 5.13 for Hf, 3.59 for Ge and −2.11 for O. A line's dipole needn't follow from the mean Born charges, since their principal values run from −3.73 to −1.23 for O.", "The stiffness against its softest strain is too small, or too uncertain, to tell whether the structure is mechanically stable."]}, "run_times": {"this_property": ["r²SCAN DFPT Γ-point phonons, permittivity and Born charges with their ground state (11 atoms, 75 k-points, further k-points of its own for the field's response): 30 s on 16 vCPUs (AMD EPYC)."]}}